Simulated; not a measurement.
{"material": "amorphous Zn₄₇Sn₃₇Ga₁₆ oxide", "family": "amorphous oxide semiconductors", "design": {"base": "Zn", "second": "Sn", "second_percent": 37, "third": "Ga", "third_percent": 16, "fourth": null, "fourth_percent": 0}, "nominal_atomic_percent": {"Ga": 6.53, "O": 59.18, "Sn": 15.1, "Zn": 19.18}, "method": "One cell of this glass, which learned potentials quenched from the melt and DFT then relaxed. One cell's values scatter about the glass's. Springs kept the hot anions from pairing. So fast a quench leaves more disorder than a real glass has, and the composition may really crystallise or unmix. VASP then calculated the cells in r²SCAN+rVV10 at one k-point, without spin. A cell counts as relaxed if no force is over 0.15 eV/Å. A learned potential proposes how the ions follow a strain or a field, and directions in which it slides are pinned. That can leave one cell's modulus a fifth too high. The moduli are Voigt's averages, an upper bound. Neighbours are counted within 1.32 times the cation's usual distance to its three nearest anions, and their means are over the cations. The mean bond length averages each kind of bond's median. The formation energy is from the elements' crystals and molecules, whose runs had their own cutoff and k-meshes, with no correction. The electrons' responses are plain r²SCAN's. ε∞ is from our DFT code, by perturbation theory on a 3×3×3 mesh, with the cells as VASP had relaxed them. The ions' part of κ is VASP's, with Born charges from a finite field at one k-point. The spectrum is VASP's, of independent electrons on a 3×3×3 mesh, with the empty bands raised by HSE06's shift. Tauc's line is fitted where α is 30,000 to 200,000 per cm, and no gap is given where it ends well below the cells' lowest transitions. The index is at 633 nm, from our DFT code's ε∞, with that spectrum's dispersion.", "check_against_measurements": {"summary": "Against measurements on dense films and bulk glasses of oxides and oxynitrides, this method's mean error, and its root-mean-square error in a change, were: density 1% low and 5% (45 cases); Young's modulus 18% low and 21% (29 cases); index 1% high and 3% (34 cases); dielectric constant κ 3% low and 37% (76 cases); Tauc gap 13% low and 23% (31 cases, and 1 with no value). Over amorphous materials of all sorts, they were 1% high and 2% for 50 bond lengths, and 1% high and 13% for 53 coordination numbers. No formation energy or thermal conductivity was compared. Those cases had ε∞ from VASP's finite field at one k-point, so the index and κ with our DFT code's ε∞ haven't been compared with measurements.", "properties": {"density": {"bar": "met", "least_change_taken_as_resolved": "12%"}, "Young's modulus": {"bar": "missed, with an error in a change of 21% (23% among films), against a bar of 11% and 64% for predicting no change", "least_change_taken_as_resolved": "26%"}, "refractive index": {"bar": "missed, with an error in a change of 4.1% among films, against a bar of 3.5% and 19% for predicting no change", "least_change_taken_as_resolved": "7%"}, "dielectric constant κ": {"bar": "missed, with an error in a change of 37% (45% among films), against a bar of 15% and 90% for predicting no change", "least_change_taken_as_resolved": "57%"}, "mean bond length": {"bar": "missed, with an error in a change of 2.7% among films, against a bar of 2% and 22% for predicting no change", "least_change_taken_as_resolved": "4%"}, "mean coordination number": {"bar": "missed, with an error in a change of 13% (15% among films), against a bar of 10% and 69% for predicting no change", "least_change_taken_as_resolved": "17%"}}}, "atoms_in_the_cell": {"Ga": 6, "O": 58, "Sn": 15, "Zn": 19}, "density_g_per_cm3": 6.17, "youngs_modulus_gpa": 118.609, "mean_coordination": 4.925, "mean_bond_length_angstrom": 2.008, "formation_energy_ev_per_atom": -1.745, "static_dielectric_constant": 15.596, "refractive_index": 2.122, "bulk_modulus_gpa": 122.803, "shear_modulus_gpa": 44.289, "electronic_dielectric_constant": 4.27, "hse06_gap_between_levels_at_gamma_ev": 2.342, "failures": [], "structure_from_the_learned_potential": {"cubic_cell_side_angstrom": 10.572, "positions_angstrom": {"Ga": [[4.346, 6.071, 2.456], [5.491, 0.622, 0.739], [6.966, 5.841, 3.879], [4.02, 9.045, 3.205], [6.659, 6.118, 9.982], [5.41, 4.328, 7.725]], "O": [[8.067, 9.352, 8.066], [7.14, 4.66, 0.41], [1.741, 9.323, 5.73], [9.656, 7.258, 5.82], [3.87, 1.483, 1.342], [1.738, 6.515, 5.339], [5.247, 7.294, 10.406], [6.031, 6.932, 2.636], [6.728, 5.591, 8.234], [3.98, 4.765, 1.259], [8.688, 2.236, 4.815], [2.776, 10.444, 3.274], [1.543, 3.057, 7.521], [3.314, 7.619, 2.316], [5.299, 9.715, 2.014], [1.757, 1.115, 9.791], [4.95, 0.373, 9.531], [6.88, 6.553, 5.615], [8.202, 1.045, 2.599], [0.271, 9.076, 7.968], [4.441, 3.426, 9.074], [1.588, 5.655, 2.514], [10.275, 6.377, 0.809], [6.496, 4.186, 3.452], [1.482, 2.602, 2.164], [7.836, 7.278, 0.174], [0.873, 1.433, 4.75], [8.755, 6.3, 3.416], [1.513, 4.042, 9.988], [9.562, 3.98, 9.3], [6.419, 2.214, 0.849], [10.099, 9.269, 0.076], [7.167, 9.128, 4.509], [1.894, 6.897, 10.166], [3.431, 2.862, 4.653], [4.0, 5.44, 7.326], [7.296, 0.708, 6.44], [0.193, 0.373, 2.329], [3.349, 0.892, 7.074], [7.219, 2.081, 8.62], [6.329, 3.513, 6.403], [9.219, 3.644, 2.226], [9.058, 4.362, 6.557], [8.341, 8.938, 2.215], [4.317, 8.519, 5.0], [7.137, 10.139, 0.139], [2.901, 8.062, 7.747], [1.055, 5.764, 7.772], [4.213, 5.448, 4.187], [9.314, 6.7, 8.571], [0.402, 8.223, 3.239], [2.111, 9.401, 0.699], [5.428, 9.327, 7.362], [9.584, 9.963, 4.949], [9.53, 1.602, 10.541], [9.809, 1.561, 7.55], [0.589, 4.144, 4.568], [5.765, 1.432, 4.018]], "Sn": [[0.999, 7.619, 6.824], [8.946, 8.246, 4.017], [0.261, 2.398, 9.124], [3.568, 9.581, 6.63], [1.971, 0.785, 1.303], [0.893, 10.115, 4.112], [8.132, 2.555, 6.813], [6.627, 0.104, 8.402], [6.598, 8.38, 1.254], [9.041, 0.001, 1.11], [1.386, 7.501, 1.476], [0.186, 5.631, 9.605], [7.505, 0.558, 4.427], [10.352, 2.596, 3.477], [8.304, 6.121, 6.983]], "Zn": [[2.502, 4.462, 4.025], [7.399, 2.866, 2.432], [8.755, 5.424, 1.508], [6.18, 8.361, 5.916], [2.238, 2.04, 5.98], [8.929, 8.369, 9.468], [0.446, 4.335, 6.493], [5.21, 3.628, 0.404], [3.6, 1.607, 8.886], [3.979, 1.573, 3.313], [3.657, 6.461, 5.712], [9.522, 10.245, 7.047], [2.092, 4.221, 1.254], [0.297, 6.032, 3.993], [1.138, 9.584, 9.58], [3.622, 7.399, 9.436], [2.703, 4.463, 8.407], [5.351, 3.326, 4.752], [8.019, 2.93, 10.225]]}}, "structure_relaxed_by_dft": {"cubic_cell_side_angstrom": 10.555, "positions_angstrom": {"Ga": [[4.341, 6.065, 2.447], [5.47, 0.62, 0.737], [6.927, 5.836, 3.891], [4.025, 9.035, 3.208], [6.654, 6.103, 9.976], [5.403, 4.334, 7.723]], "O": [[8.036, 9.3, 8.017], [7.132, 4.646, 0.433], [1.733, 9.301, 5.717], [9.646, 7.239, 5.803], [3.851, 1.489, 1.33], [1.761, 6.495, 5.324], [5.239, 7.277, 10.395], [6.026, 6.936, 2.626], [6.74, 5.573, 8.23], [3.973, 4.741, 1.267], [8.665, 2.229, 4.806], [2.768, 10.428, 3.264], [1.544, 3.05, 7.515], [3.307, 7.612, 2.317], [5.302, 9.706, 2.01], [1.751, 1.1, 9.762], [4.93, 0.371, 9.51], [6.863, 6.551, 5.629], [8.196, 1.041, 2.594], [0.257, 9.05, 7.951], [4.424, 3.426, 9.062], [1.597, 5.647, 2.508], [10.261, 6.377, 0.811], [6.489, 4.171, 3.451], [1.465, 2.581, 2.157], [7.84, 7.266, 0.171], [0.86, 1.424, 4.743], [8.73, 6.286, 3.418], [1.498, 4.019, 9.977], [9.538, 3.975, 9.271], [6.413, 2.202, 0.851], [10.099, 9.261, 0.064], [7.142, 9.106, 4.494], [1.907, 6.856, 10.149], [3.409, 2.884, 4.638], [4.008, 5.493, 7.367], [7.253, 0.705, 6.426], [0.194, 0.346, 2.317], [3.355, 0.906, 7.039], [7.212, 2.066, 8.613], [6.312, 3.508, 6.394], [9.212, 3.642, 2.212], [9.037, 4.346, 6.538], [8.328, 8.924, 2.205], [4.322, 8.518, 5.004], [7.134, 10.117, 0.11], [2.872, 8.076, 7.75], [1.057, 5.747, 7.755], [4.248, 5.458, 4.197], [9.308, 6.685, 8.561], [0.397, 8.201, 3.23], [2.122, 9.372, 0.685], [5.399, 9.301, 7.382], [9.563, 9.941, 4.939], [9.521, 1.605, 10.524], [9.791, 1.547, 7.532], [0.583, 4.14, 4.559], [5.733, 1.421, 4.011]], "Sn": [[0.999, 7.598, 6.807], [8.923, 8.23, 4.004], [0.258, 2.39, 9.104], [3.557, 9.573, 6.619], [1.961, 0.771, 1.292], [0.887, 10.092, 4.102], [8.111, 2.545, 6.801], [6.617, 0.09, 8.396], [6.593, 8.368, 1.239], [9.03, 0.001, 1.1], [1.392, 7.491, 1.466], [0.19, 5.618, 9.595], [7.478, 0.554, 4.413], [10.33, 2.599, 3.475], [8.299, 6.107, 6.976]], "Zn": [[2.5, 4.505, 4.034], [7.392, 2.866, 2.426], [8.739, 5.428, 1.521], [6.191, 8.365, 5.944], [2.221, 2.046, 5.961], [8.929, 8.365, 9.435], [0.442, 4.326, 6.479], [5.198, 3.61, 0.409], [3.587, 1.609, 8.862], [3.945, 1.586, 3.306], [3.684, 6.47, 5.721], [9.504, 10.215, 7.017], [2.087, 4.194, 1.258], [0.291, 6.031, 3.984], [1.153, 9.572, 9.541], [3.629, 7.357, 9.388], [2.696, 4.466, 8.4], [5.329, 3.326, 4.748], [8.006, 2.938, 10.214]]}}, "run_times": ["r²SCAN response to a field in our DFT code, 4 runs (98 to 103 atoms): 28 to 36 s each on one H100."]}